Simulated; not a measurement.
{"formula": "ScPd5Te", "space_group": "P4/mmm", "property": "Bader charges", "method": {"name": "r²SCAN, with Bader's analysis of the density", "program": "our DFT code", "known_error": "In our tests on over 100 crystals, our DFT code's and VASP's mean charges of an element differed by 0.01 e in the median, and by about 0.3 e at most, in perchlorates, where our DFT code's match a calculation with all the electrons."}, "notes": ["Sites are numbered by element in the order of the structure's list, and are given only where an element's atoms differ by 0.05 e or more.", "A Bader charge is not an oxidation state: in a salt it's usually smaller, and in an alloy it also counts how the atoms share the space.", "Our own script averages the atoms' charges, and gives any maximum of the density on a bond between two like atoms of a non-metal or metalloid to those atoms.", "Electrons between the atoms, as in an electride, count as an atom's unless the density has a maximum there.", "The values leave out spin–orbit coupling."], "structure": {"cell": {"a": 4.068, "c": 7.378}, "sites": [["Sc", "1a", 0, 0, 0], ["Pd", "1c", 0.5, 0.5, 0], ["Pd", "4i", 0, 0.5, 0.2601], ["Te", "1d", 0.5, 0.5, 0.5]], "relaxed_in": "r²SCAN", "starting_structure": "a calculated one from the Alexandria database"}, "values": {"mean_charges_e": {"Sc": 1.68, "Pd": -0.38, "Te": 0.21}, "charges_of_unlike_sites_e": {"Pd1": -0.48, "Pd2": -0.35}, "mean_basin_volumes_Å3": {"Sc": 9.9, "Pd": 18.1, "Te": 21.4}}, "ground_state": {"method": "r²SCAN", "program": "our DFT code", "energy_above_hull_meV_per_atom": 17, "magnetic_order": "none"}, "run_times": {"this_property": ["Our DFT code, r²SCAN single point with Bader charges (7 atoms, 720 k-points): 17 s on 4 vCPUs (AMD EPYC)."]}}